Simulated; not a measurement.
{"formula": "Y3Mg3Ag2", "space_group": "P-62m", "property": "orbital make-up of the electronic states", "method": {"name": "r²SCAN, with Löwdin's projections of the states", "program": "our DFT code", "known_error": "In our tests on 61 crystals, our DFT code and VASP agreed within 0.05 eV on a centre and 1 point on a share nine times in ten, but another choice of orbitals often changes a share by 10 to 60% of itself, and typically moves a centre by 0.1 eV, or by 0.3 for an early metal's d and 0.7 for a metal's p."}, "notes": ["Our DFT code projects the states on free atoms' orbitals, made orthogonal by Löwdin's method, and our own script averages over energy, so counts and shares are approximate.", "A shell's centre is the mean energy of the middle 80% of its filled states, over all its element's atoms, and its marks are the means around their 10% and 90% points. Its count includes its share of the bonds, so a formally empty shell has one too.", "Energies are from the Fermi level, and states are counted down to −12 eV, or −17 for Y 4d. A shell may have gaps between its marks, so its centre is a mean and needn't be a level. Weight in a distant band can pull a mark far out, and the centre too.", "Densities of states are of both spins, and are converged to about 5%, except beside narrow peaks and in dips. Those at the Fermi level are averaged over about 0.1 eV, so beside a steep edge they take in its tail.", "The rest of the states lies in shells that aren't named, such as most elements' outer s, or in no orbital, as between the atoms. Most metals' empty p shells aren't projected on, so their neighbours' counts and shares take in part of that weight.", "The d shell of Y is wide enough to take in part of the neighbours' states, so its weight in the filled states and at the Fermi level can be too high."], "values": {"filled_shells": {"Y 4d": {"electrons_per_atom": 2.4, "centre_eV": -1.52, "lower_mark_eV": -4.5, "upper_mark_eV": -0.2}, "Ag 4d": {"electrons_per_atom": 9.7, "centre_eV": -5.52, "lower_mark_eV": -5.7, "upper_mark_eV": -5.3}}, "states_at_the_fermi_level_per_eV_per_atom": 0.91, "mean_states_per_eV_per_atom_in_ranges_from_the_fermi_level": {"−1.5 to 0 eV": 0.58, "−0.3 to 0 eV": 0.83, "0 to 0.3 eV": 0.97, "0 to 1.5 eV": 0.79}, "shares_at_the_fermi_level_percent": {"Y 4d": 59, "Ag 4d": 1, "the rest": 39}, "states_at_the_fermi_level_per_eV_per_atom_of_its_element": {"Y 4d": 1.45, "Ag 4d": 0.052}}, "structure": {"cell": {"a": 7.859, "c": 3.814}, "sites": [["Y", "3f", 0.4166, 0, 0], ["Mg", "3g", 0.7691, 0, 0.5], ["Ag", "2d", "1/3", "2/3", 0.5]], "relaxed_in": "r²SCAN", "starting_structure": "a calculated one from the Alexandria database"}, "ground_state": {"method": "r²SCAN", "program": "our DFT code", "energy_above_hull_meV_per_atom": 64, "magnetic_order": "none"}, "notes_on_the_results": {"notes": ["Within 1.5 eV of the Fermi level the density of states, per eV and atom and averaged over about 0.1 eV, is highest (1.00) at +0.15 eV. It stays above half of that from −0.38 to +0.83 eV. Within 1.5 eV of the Fermi level it is lowest (0.33) at −1.40 eV."]}, "run_times": {"this_property": ["Our DFT code, r²SCAN single point with density of states (8 atoms, 225 k-points, 1,700-point k-mesh for the density of states): 60 s on 4 vCPUs (AMD EPYC)."]}}